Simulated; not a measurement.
{"formula": "YAuGe", "space_group": "P6_3mc", "property": "relaxed structure and ground state", "method": {"name": "optB86b-vdW", "program": "VASP 6.6.1", "in_general": "The crystal is relaxed with density functional theory in VASP, a plane-wave PAW code, using optB86b-vdW, a nonlocal van der Waals functional, with spin. DFT starts from a learned potential's guess (PET-MAD or PET-OMat) where that lies near the starting structure, and from the starting structure too where the guess goes far. A few collinear magnetic orders are tried wherever a moment survives, and the relaxation keeps the starting symmetry unless such an order lowers it. All this is at 0 K, for perfectly ordered crystals, without zero-point energy, spin–orbit coupling or a Hubbard U. VASP gives the energies, forces and stresses, and our own optimiser moves the atoms and the cell, with the stress corrected for the finite cutoff."}, "values": {"volume_Å3_per_atom": 20.7, "density_g_per_cm3": 9.59, "formation_energy_eV_per_atom": -0.887, "band_gap_eV": 0.0, "magnetic_order": "none"}, "structure": {"cell": {"a": 4.441, "c": 7.27}, "sites": [["Y", "2a", 0, 0, 0], ["Au", "2b", "1/3", "2/3", 0.2132], ["Ge", "2b", "1/3", "2/3", 0.7915]], "relaxed_in": "optB86b-vdW", "starting_structure": "a measured one from the Crystallography Open Database", "before_relaxation": {"space_group": "P6_3mc", "cell": {"a": 4.41, "c": 7.309}, "sites": [["Y", "2a", 0, 0, 0], ["Au", "2b", "1/3", "2/3", 0.2159], ["Ge", "2b", "1/3", "2/3", 0.7909]]}}, "measured": ["Measured at an unlisted temperature: a = 4.410 Å and c = 7.309 Å (Schnelle et al., Journal of Physics Condensed Matter, 1997; COD 1510171). The relaxed volume is 0.9% larger. In the measured cell, the relaxed fractional coordinates put every atom within 0.02 Å of its measured place."], "notes_on_the_results": {"notes": ["Relaxed YAuGe: space group P6_3mc, 6 atoms in the primitive cell, 20.70 Å³ per atom, 9.59 g/cm³", "Neighbours: Y has 6 Ge (3 at 2.98 and 3 at 3.33 Å), 6 Au (3 at 3.00 and 3 at 3.30 Å) and 2 Y at 3.64 Å. Au has 4 Ge (3 at 2.63 and 1 at 3.07 Å) and 6 Y (3 at 3.00 and 3 at 3.30 Å). Ge has 4 Au (3 at 2.63 and 1 at 3.07 Å) and 6 Y (3 at 2.98 and 3 at 3.33 Å).", "Formation energy: −0.887 eV per atom, from hcp Y (space group P6_3/mmc), fcc Au (space group Fm-3m) and Ge (space group Fd-3m).", "Magnetism: no moments. No lower state came from starting with parallel spins.", "Band gap (optB86b-vdW): none, as the valence and conduction bands overlap, by at least 0.43 eV. The density of states at the Fermi level, averaged over about 0.1 eV, is 0.15 per eV per atom."]}, "run_times": {"this_calculation": ["VASP, optB86b-vdW single point, 4 runs (6 atoms): from 43 s (245 k-points, light settings) to 83 s (245 k-points, spin-polarised, light settings) on 16 vCPUs, summing to 4.8 min.", "The learned potential PET-OMat, finite-difference Hessian to precondition DFT's relaxation (6 atoms): 7 s on 4 vCPUs (Intel Xeon).", "VASP, optB86b-vdW relaxation (6 atoms, 196 k-points, 4 steps): 2.8 min on 16 vCPUs (AMD EPYC).", "VASP, optB86b-vdW single point with band energies (6 atoms, 486 k-points, bands at 408 k-points): 3.6 min on 16 vCPUs (AMD EPYC).", "Together these used 3.0 vCPU-hours."]}}